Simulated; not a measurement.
{"formula": "ZrAu2", "space_group": "I4/mmm", "property": "altermagnetism and spin splitting", "method": {"name": "r²SCAN", "program": "dft", "known_error": "Its classing of a given order agreed with a second analysis for all 137 antiferromagnets in our tests, so it is as sure as the calculated order and structure."}, "notes": ["The values leave out spin–orbit coupling."], "caution": "The crystal's structure or ground state is in some doubt; see the notes after the results.", "values": {"is_altermagnet": false, "largest_spin_moment_within_a_sphere_μB": 0.22}, "structure": {"cell": {"a": 3.573, "c": 8.82}, "sites": [["Zr", "2a", 0, 0, 0], ["Au", "4e", 0, 0, 0.3317]], "relaxed_in": "r²SCAN", "starting_structure": "a calculated one from the Materials Project"}, "ground_state": {"method": "r²SCAN", "program": "dft", "energy_above_hull_meV_per_atom": 0, "magnetic_order": "antiferromagnetic", "kind_of_order_is_decided_in_this_method": false}, "notes_on_the_results": {"notes": ["In the calculated order, spins are parallel out to 5.05 Å, and opposed in all of the Zr–Zr pairs at 5.08 Å and in none at 7.15 Å. The real crystal's pattern can be another.", "It isn't an altermagnet, since a translation takes one spin's atoms to the other's, which makes the two spins' bands the same at every k-point. None of the orders that were searched is one.", "The remaining notes are on the crystal's structure and ground state.", "The magnetic order is undecided, since the lowest states are too close to rank with confidence. DFT often gives a metal weak moments that the real one lacks, so this one's may not be real."]}}